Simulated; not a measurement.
{"formula": "C8H12I2N4Se2", "space_group": "P-1", "property": "orbital make-up of the electronic states", "method": {"name": "r²SCAN+rVV10, with Löwdin's projections of the states", "program": "our DFT code", "known_error": "In our tests on 61 crystals, our DFT code and VASP agreed within 0.05 eV on a centre and 1 point on a share nine times in ten, but another choice of orbitals often changes a share by 10 to 60% of itself, and typically moves a centre by 0.1 eV, or by 0.3 for an early metal's d and 0.7 for a metal's p."}, "notes": ["Our DFT code projects the states on free atoms' orbitals, made orthogonal by Löwdin's method, and our own script averages over energy, so counts and shares are approximate.", "A shell's centre is the mean energy of the middle 80% of its filled states, over all its element's atoms, and its marks are the means around their 10% and 90% points. Its count includes its share of the bonds, so a formally empty shell has one too.", "Energies are from the valence-band top, and states are counted down to −12 eV. A shell may have gaps between its marks, so its centre is a mean and needn't be a level. Weight in a distant band can pull a mark far out, and the centre too.", "The shares of the highest filled and the lowest empty state are means over any states that are degenerate with them. Those within 0.3 eV can differ, since a flatter band nearby can outweigh that state.", "The rest of the states lies in shells that aren't named, such as most elements' outer s, or in no orbital, as between the atoms.", "These states are calculated without spin–orbit coupling, which would split I 5p and Se 4p.", "The remaining notes are on the crystal's structure and ground state.", "In a crystal of molecules, the gap in r²SCAN+rVV10 was typically 35 to 45% narrower than by G₀W₀ in our tests.", "With spin–orbit coupling a gap in r²SCAN+rVV10 is usually too narrow, so it needn't be nearer the real one than the gap without."], "caution": "Some of these results are doubtful; see the notes after them.", "structure": {"cell": {"a": 6.63, "b": 10.322, "c": 11.91, "alpha": 68.14, "beta": 82.38, "gamma": 79.03}, "sites": [["C", "2i", 0.0182, 0.0638, 0.3022], ["C", "2i", 0.0151, 0.4648, 0.7262], ["C", "2i", 0.0988, 0.0668, 0.7789], ["C", "2i", 0.1433, 0.5665, 0.858], ["C", "2i", 0.1602, 0.0452, 0.2134], ["C", "2i", 0.2191, 0.3988, 0.1991], ["C", "2i", 0.3138, 0.4391, 0.2728], ["C", "2i", 0.3189, 0.0203, 0.6085], ["H", "2i", 0.0151, 0.1195, 0.3633], ["H", "2i", 0.0714, 0.6055, 0.9291], ["H", "2i", 0.1613, 0.924, 0.1018], ["H", "2i", 0.1897, 0.5724, 0.374], ["H", "2i", 0.2518, 0.4699, 0.8953], ["H", "2i", 0.2249, 0.648, 0.7915], ["H", "2i", 0.2815, 0.3373, 0.1429], ["H", "2i", 0.3066, 0.0815, 0.18], ["H", "2i", 0.3447, 0.9316, 0.577], ["H", "2i", 0.2901, 0.12, 0.5323], ["H", "2i", 0.4708, 0.417, 0.2969], ["H", "2i", 0.4518, 1.0218, 0.6526], ["N", "2i", 0.016, 0.46, 0.2001], ["N", "2i", 0.0849, 0.9638, 0.166], ["N", "2i", 0.1406, 0.006, 0.6945], ["N", "2i", 0.1667, 0.5228, 0.3171], ["Se", "2i", 0.2684, 0.3773, 0.675], ["Se", "2i", 0.281, 0.1461, 0.8353], ["I", "2i", 0.2508, 0.7128, 0.4931], ["I", "2i", 0.3775, 0.7735, 0.9955]], "relaxed_in": "r²SCAN+rVV10", "starting_structure": "a measured one from the Crystallography Open Database"}, "values": {"filled_shells": {"C 2p": {"electrons_per_atom": 2.7, "centre_eV": -5.87, "lower_mark_eV": -9.9, "upper_mark_eV": -1.6}, "H 1s": {"electrons_per_atom": 0.6, "centre_eV": -6.9, "lower_mark_eV": -10.9, "upper_mark_eV": -4.4}, "N 2p": {"electrons_per_atom": 3.2, "centre_eV": -6.93, "lower_mark_eV": -11.4, "upper_mark_eV": -2.8}, "Se 4p": {"electrons_per_atom": 3.9, "centre_eV": -2.68, "lower_mark_eV": -5.9, "upper_mark_eV": -0.6}, "I 5p": {"electrons_per_atom": 5.6, "centre_eV": -0.54, "lower_mark_eV": -1.3, "upper_mark_eV": -0.2}}, "shares_within_0.3_eV_of_the_valence_band_top_percent": {"I 5p": 81, "Se 4p": 10, "C 2p": 5, "N 2p": 1, "the rest": 2}, "shares_within_0.3_eV_of_the_conduction_band_bottom_percent": {"Se 4p": 49, "N 2p": 17, "C 2p": 16, "I 5p": 10, "H 1s": 1, "the rest": 6}, "shares_of_the_highest_filled_state_percent": {"I 5p": 72, "Se 4p": 12, "C 2p": 10, "N 2p": 2, "the rest": 3}, "shares_of_the_lowest_empty_state_percent": {"Se 4p": 49, "N 2p": 17, "C 2p": 16, "I 5p": 9, "H 1s": 1, "the rest": 6}}, "ground_state": {"method": "r²SCAN+rVV10", "program": "our DFT code", "energy_above_hull_meV_per_atom": 210, "magnetic_order": "none"}, "notes_on_the_results": {"notes": ["What a shell has below the lowest energy that is counted, as in the 2s bands of N, O and F, is left out, so its count can be short. That limit may run through a band here, so the marks and centres of H 1s and N 2p may depend on it."]}, "run_times": {"this_property": ["Our DFT code, r²SCAN+rVV10 single point with density of states (56 atoms, 36 k-points, 270-point k-mesh for the density of states): 2.2 min on 16 vCPUs (AMD EPYC)."]}}